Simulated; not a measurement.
{"formula": "Ca3GaAlSi2", "space_group": "Imm2", "property": "electric field gradients and quadrupole couplings", "method": {"name": "r²SCAN", "program": "dft", "known_error": "In our tests on 74 crystals, 83 quadrupole couplings of various elements lay typically 10% from the measured ones, and within 25% four times in five, though small ones can be far off."}, "notes": ["The gradients are for atoms at rest. Vzz is the tensor's principal value of largest size. A coupling is the size of eQVzz/h, for the isotope's tabulated quadrupole moment Q (Stone, IAEA, INDC(NDS)-0833, 2021). A site's number counts its element's sites in the structure's order."], "caution": "Some of these results are doubtful; see the notes after them.", "structure": {"cell": {"a": 4.06, "b": 4.52, "c": 18.281}, "sites": [["Ca", "2a", 0, 0, 0], ["Ca", "2a", 0, 0, 0.3707], ["Ca", "2b", 0, 0.5, 0.6812], ["Ga", "2b", 0, 0.5, 0.117], ["Al", "2b", 0, 0.5, 0.2514], ["Si", "2a", 0, 0, 0.5416], ["Si", "2a", 0, 0, 0.8274]], "relaxed_in": "r²SCAN", "starting_structure": "a calculated one from the Open Quantum Materials Database"}, "values": {"sites": {"Ca1": {"Vzz_1e21_V_per_m2": 0.33, "asymmetry": 0.47, "isotope": "43Ca", "quadrupole_coupling_size_MHz": 0.326, "highest_NQR_line_MHz": 0.068}, "Ca2": {"Vzz_1e21_V_per_m2": -0.38, "asymmetry": 0.29, "isotope": "43Ca", "quadrupole_coupling_size_MHz": 0.376, "highest_NQR_line_MHz": 0.08}, "Ca3": {"Vzz_1e21_V_per_m2": -1.65, "asymmetry": 0.21, "isotope": "43Ca", "quadrupole_coupling_size_MHz": 1.62, "highest_NQR_line_MHz": 0.346}, "Ga": {"Vzz_1e21_V_per_m2": -3.52, "asymmetry": 0.78, "isotope": "69Ga", "quadrupole_coupling_size_MHz": 14.6, "highest_NQR_line_MHz": 7.99}, "Al": {"Vzz_1e21_V_per_m2": 1.48, "asymmetry": 0.57, "Vzz_axis": "along b", "isotope": "27Al", "quadrupole_coupling_size_MHz": 5.25, "highest_NQR_line_MHz": 1.49}, "Si1": {"Vzz_1e21_V_per_m2": 1.11, "asymmetry": 0.98}, "Si2": {"Vzz_1e21_V_per_m2": -0.36, "asymmetry": 0.8}}}, "ground_state": {"method": "r²SCAN", "program": "dft", "energy_above_hull_meV_per_atom": 0, "magnetic_order": "none"}, "notes_on_the_results": {"notes": ["By Löwdin's projections, Al's p orbital along the axis of Vzz holds 0.87 electrons, and the two across it 0.75 each on average. These counts move charge from anions to cations, so they compare only between sites with like neighbours, and to about 0.03 electron. In our tests an imbalance of under 0.2 electron followed the gradient poorly.", "At Ca1, Ca2, Ca3, Ga, Si1 and Si2, a coarser mesh of k-points may change the gradient by up to a quarter, or by 0.04 × 10²¹ V/m² where it is small.", "Where the asymmetry is near 1, Vzz's sign and axis say little."]}, "run_times": {"this_property": ["r²SCAN single point with electric field gradients, 2 runs (7 atoms): 12 s (1,296 k-points) and 19 s (2,700 k-points) on 16 vCPUs (AMD EPYC).", "r²SCAN single point (7 atoms, 512 k-points): 26 s on 4 vCPUs (AMD EPYC).", "Together these used 10 vCPU-minutes."]}}